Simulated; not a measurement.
{"material": "amorphous SiO₂/largely crystalline HfO₂ with an oxide layer of 50% Nb and 50% Ti", "family": "dipole layers between amorphous silica and largely crystalline hafnia", "design": {"dopant": "Nb", "codopant": "Ti", "share": 50}, "added_cations_1e14_per_cm2": {"Nb": 3.63, "Ti": 3.63}, "method": "Learned potentials made this structure. NEP89 quenched the two films, and PET-MAD relaxed them, and then, with every mass set to 25 u, melted the middle of the stack at 5000 K, held it at 3200 K for 4.5 ps, cooled it to 1400 K in 9 ps and then to 100 K, and relaxed it. r²SCAN at 500 eV (PAW, Γ point, dipole correction) then relaxed it for up to 12 steps, towards 0.12 eV/Å. Atoms tagged 0 stayed where the potentials put them, and those tagged 2 moved as one body. The undoped stacks' and crystalline oxides' values were calculated beforehand in the DFT code, with the same PAW files. A threshold shift is the vacuum step of a blank, which is the same stack with a layer of HfO₂, less this stack's.", "check_against_measurements": "This method missed its check: for six elements, differences between mean shifts were 0.32 V off, where 0.25 was allowed and predicting no change gives 0.44. That supports a large change's direction, and not its size. The other quantities are unchecked. No measured shift was compared for Nb. Measured with Ti alone, in other stacks: about +0.25 V for 1 nm of its oxide (Maeng et al., Applied Physics Letters 96, 082905, 2010).", "limits": "There is no silicon channel, gate metal or fixed charge, and the layer was put at the interface by hand. The potentials have no explicit long-range electrostatics. PET-MAD's energies favour large dipoles more than r²SCAN's do, so it probably exaggerates differences between layers. The slab's free faces can set its gap. The melt's height is fixed by an assumed volume for each oxide, which the added thickness mostly repeats.", "note": "This is one small glass. Its step scatters from glass to glass by 0.6 to 1.2 V, depending on the layer, so only the mean of many is a prediction. A state's shares are as the DFT code divides it among the atoms, and another division would give other shares.", "zero_of_the_shifts": "The blank only adds HfO₂ to HfO₂, which should shift nothing, yet its vacuum step lies 0.26 ± 0.05 V from that of the stack with no layer, for an unknown cause. So the zero of these shifts is unsure by about that much, and those from the blank were mostly more negative than the measured ones. This layer's mean shift is negative from the blank and positive from the stack with no layer, so the calculation doesn't show which way it moves a threshold.", "threshold_shift_of_all_cells_V": {"mean": -0.101, "standard_error": 0.06, "cells": 127, "mean_from_the_stack_with_no_layer": 0.162}, "r2SCAN": {"vacuum_step_hafnia_less_silica_eV": 1.21, "slab_gap_eV": 2.077, "highest_filled_state_shares": {"Si": 0.0, "O": 0.95, "Hf": 0.05, "Ti": 0.01, "Nb": 0.0}, "lowest_empty_state_shares": {"Si": 0.03, "O": 0.3, "Hf": 0.0, "Ti": 0.12, "Nb": 0.55}, "threshold_shift_V": -1.607, "largest_force_left_eV_per_angstrom": 0.539, "dopants": {"Nb": {"effective_coordination_number": 4.22, "oxygen_bond_angstrom": 1.885, "share_of_its_oxygens_on_Si": 0.28, "share_of_its_oxygens_on_Hf": 0.39}, "Ti": {"effective_coordination_number": 4.39, "oxygen_bond_angstrom": 1.868, "share_of_its_oxygens_on_Si": 0.11, "share_of_its_oxygens_on_Hf": 0.61}}, "Si_O_Si_bridges": 43, "oxygens_on_one_Si": 10, "O_O_bonds": 0}, "structure_from_the_learned_potentials": {"cell_angstrom": [10.5, 10.5, 30.0], "elements": "Si O O Si Si Si Si O O Si Si O Si O O O O O O Si O O Si O O O O Si O Si O Si O O O O O O Si O O O Si O Si O Si Si O Si O Si Si O O Si O O O O O O O Si O Si O O O O O O O O O O Hf O O O O O O Hf Hf O Hf Hf Hf Hf O Hf O O Hf Hf Hf O O O O O O Hf Hf O O O O O O O Hf O O Hf O O O O O Hf O Hf O O O O O O O Hf O Hf O Hf Hf O O O Hf O Hf Hf Ti O O Ti O O O O O O O Nb Ti Ti O O O O O Nb O O Nb O Nb O", "tags": "11100111110010101000110110011010100010101011100001110010100110110111010111121121121111111211121121112122112111212211122121112212122112112111221111111111111111111111111111", "positions_angstrom": [[0.43, 0.394, 10.799], [4.882, 10.174, 16.176], [0.659, 7.008, 12.441], [3.596, 3.694, 6.406], [5.059, 10.08, 8.226], [7.714, 2.217, 13.991], [2.06, 6.883, 11.585], [9.026, 8.02, 13.731], [6.76, 9.076, 11.117], [8.156, 5.035, 14.476], [6.963, 6.134, 7.994], [6.933, 4.547, 8.284], [9.53, 6.936, 12.612], [4.485, 0.013, 5.016], [7.178, 3.766, 14.084], [4.47, 0.942, 7.53], [2.061, 0.302, 10.615], [0.477, 1.61, 7.673], [4.698, 9.013, 7.078], [1.615, 8.083, 6.865], [4.596, 5.324, 10.03], [10.192, 5.78, 9.137], [4.222, 6.594, 6.359], [10.456, 4.287, 11.31], [8.175, 3.492, 10.52], [10.227, 4.294, 7.016], [6.672, 10.283, 8.393], [3.157, 9.62, 10.756], [2.989, 2.114, 13.009], [5.058, 1.201, 6.013], [6.74, 0.857, 13.935], [3.952, 9.093, 5.615], [10.12, 10.319, 9.523], [4.401, 7.62, 5.079], [2.312, 8.982, 5.656], [0.42, 6.954, 6.793], [10.072, 9.907, 15.326], [8.428, 6.353, 7.291], [4.419, 3.8, 9.471], [5.656, 6.439, 7.102], [6.123, 6.586, 11.744], [4.059, 3.789, 7.954], [7.645, 8.032, 14.611], [3.414, 2.957, 10.432], [7.264, 3.27, 9.213], [4.502, 2.638, 5.562], [7.608, 0.792, 7.494], [0.862, 3.185, 7.49], [8.03, 2.126, 8.365], [7.148, 7.482, 10.836], [2.127, 9.914, 17.491], [0.711, 4.825, 9.966], [9.959, 5.845, 7.532], [2.048, 3.235, 6.39], [8.702, 7.28, 11.252], [10.395, 0.1, 7.927], [6.926, 7.105, 9.295], [1.39, 3.783, 8.917], [3.802, 5.15, 5.758], [4.273, 9.728, 9.589], [1.867, 4.816, 14.687], [8.996, 0.065, 7.065], [10.425, 1.913, 10.822], [4.769, 5.692, 11.621], [0.916, 9.347, 7.666], [9.434, 3.019, 11.422], [5.774, 2.908, 9.733], [4.054, 9.624, 12.151], [6.688, 1.162, 6.178], [4.191, 2.972, 18.271], [2.917, 7.122, 7.274], [4.948, 4.238, 12.327], [1.204, 7.79, 20.748], [3.83, 7.463, 21.504], [1.302, 0.55, 20.843], [6.841, 0.278, 24.984], [6.784, 0.276, 16.261], [4.473, 3.696, 14.889], [8.77, 6.054, 23.344], [1.359, 3.625, 20.452], [9.86, 1.344, 17.598], [10.035, 4.014, 22.602], [5.899, 2.023, 16.787], [9.912, 5.489, 18.166], [8.211, 8.793, 19.203], [6.828, 8.463, 20.789], [3.638, 1.084, 17.712], [0.778, 8.712, 16.505], [0.303, 2.392, 21.688], [5.368, 5.855, 23.853], [7.518, 0.165, 18.197], [5.656, 2.15, 21.998], [3.559, 7.708, 18.952], [3.681, 9.446, 23.812], [7.194, 4.969, 20.422], [10.409, 6.041, 21.956], [7.707, 7.633, 22.638], [9.376, 10.045, 20.21], [2.934, 1.921, 15.983], [6.397, 4.756, 16.784], [6.753, 4.856, 24.828], [6.15, 5.812, 19.05], [0.473, 7.555, 23.108], [5.601, 9.897, 23.793], [4.879, 8.792, 20.243], [3.324, 4.933, 17.037], [7.514, 2.721, 22.894], [9.162, 7.628, 21.133], [8.784, 3.719, 17.916], [6.519, 5.92, 22.036], [2.092, 2.518, 22.728], [6.901, 2.996, 20.176], [2.845, 0.589, 22.556], [6.166, 7.925, 23.964], [3.468, 5.045, 20.046], [8.208, 2.05, 18.867], [4.033, 2.398, 20.926], [6.486, 0.31, 22.176], [4.726, 4.141, 22.83], [10.196, 9.057, 18.122], [3.614, 6.586, 24.356], [3.057, 4.002, 21.776], [4.061, 10.148, 21.302], [4.1, 8.586, 17.183], [8.649, 9.312, 23.255], [9.993, 0.846, 22.699], [9.711, 2.026, 20.027], [9.005, 2.442, 24.933], [9.154, 5.267, 20.121], [1.941, 5.68, 22.321], [4.561, 1.332, 23.38], [9.998, 2.818, 16.286], [9.236, 4.523, 15.516], [8.283, 0.97, 23.814], [4.462, 10.123, 18.722], [10.326, 9.343, 21.965], [8.407, 4.097, 24.029], [1.276, 5.834, 18.903], [1.94, 1.818, 18.513], [2.532, 7.552, 16.216], [2.564, 7.713, 23.111], [1.559, 9.644, 22.86], [0.512, 0.352, 19.008], [2.372, 3.877, 18.732], [5.014, 3.664, 16.701], [0.207, 6.705, 16.576], [8.428, 6.965, 18.035], [4.367, 2.575, 11.896], [2.301, 8.263, 10.778], [0.676, 2.089, 14.69], [5.62, 1.238, 11.734], [1.909, 5.722, 10.5], [7.64, 8.901, 15.946], [6.145, 8.3, 18.304], [0.113, 10.267, 12.266], [2.754, 3.099, 14.618], [1.903, 5.766, 16.26], [2.531, 6.756, 20.139], [8.359, 1.793, 15.429], [7.44, 6.434, 15.053], [8.94, 5.513, 13.128], [8.839, 2.335, 12.79], [6.43, 8.666, 13.721], [5.869, 10.018, 12.475], [0.835, 4.124, 17.176], [2.024, 9.807, 14.562], [6.576, 6.604, 17.361], [3.493, 6.489, 12.282], [0.616, 0.229, 14.089], [5.178, 7.168, 16.273]]}, "structure_after_r2SCAN": {"cell_angstrom": [10.5, 10.5, 30.0], "elements": "Si O O Si Si Si Si O O Si Si O Si O O O O O O Si O O Si O O O O Si O Si O Si O O O O O O Si O O O Si O Si O Si Si O Si O Si Si O O Si O O O O O O O Si O Si O O O O O O O O O O Hf O O O O O O Hf Hf O Hf Hf Hf Hf O Hf O O Hf Hf Hf O O O O O O Hf Hf O O O O O O O Hf O O Hf O O O O O Hf O Hf O O O O O O O Hf O Hf O Hf Hf O O O Hf O Hf Hf Ti O O Ti O O O O O O O Nb Ti Ti O O O O O Nb O O Nb O Nb O", "tags": "11100111110010101000110110011010100010101011100001110010100110110111010111121121121111111211121121112122112111212211122121112212122112112111221111111111111111111111111111", "positions_angstrom": [[0.468, 0.431, 10.849], [5.222, 10.093, 16.477], [0.768, 6.984, 12.45], [3.596, 3.694, 6.406], [5.059, 10.08, 8.226], [7.972, 2.244, 14.13], [2.156, 6.865, 11.592], [9.175, 8.043, 13.736], [6.977, 9.089, 11.154], [8.454, 5.039, 14.711], [6.963, 6.134, 7.994], [6.933, 4.547, 8.284], [9.647, 6.901, 12.676], [4.485, 0.013, 5.016], [7.438, 3.78, 14.357], [4.47, 0.942, 7.53], [2.11, 0.301, 10.725], [0.477, 1.61, 7.673], [4.698, 9.013, 7.078], [1.615, 8.083, 6.865], [4.667, 5.332, 10.027], [10.2, 5.788, 9.125], [4.222, 6.594, 6.359], [10.517, 4.344, 11.3], [8.236, 3.498, 10.518], [10.227, 4.294, 7.016], [6.672, 10.283, 8.393], [3.268, 9.668, 10.858], [3.42, 2.194, 13.13], [5.058, 1.201, 6.013], [6.991, 0.912, 14.007], [3.952, 9.093, 5.615], [10.185, 10.346, 9.539], [4.401, 7.62, 5.079], [2.312, 8.982, 5.656], [0.42, 6.954, 6.793], [10.768, 9.524, 15.452], [8.428, 6.353, 7.291], [4.44, 3.812, 9.48], [5.656, 6.439, 7.102], [6.152, 6.671, 11.736], [4.059, 3.789, 7.954], [7.865, 8.051, 14.722], [3.495, 3.002, 10.515], [7.297, 3.28, 9.232], [4.502, 2.638, 5.562], [7.608, 0.792, 7.494], [0.862, 3.185, 7.49], [8.03, 2.126, 8.365], [7.257, 7.48, 10.858], [2.489, 9.785, 17.68], [0.753, 4.866, 9.951], [9.959, 5.845, 7.532], [2.048, 3.235, 6.39], [8.776, 7.147, 11.311], [10.395, 0.1, 7.927], [6.992, 7.102, 9.307], [1.39, 3.783, 8.917], [3.802, 5.15, 5.758], [4.274, 9.757, 9.584], [2.109, 4.663, 14.975], [8.996, 0.065, 7.065], [10.488, 1.964, 10.794], [4.876, 5.686, 11.625], [0.916, 9.347, 7.666], [9.514, 3.064, 11.437], [5.802, 2.908, 9.745], [4.319, 9.677, 12.133], [6.688, 1.162, 6.178], [4.688, 2.953, 18.504], [2.917, 7.122, 7.274], [5.214, 4.262, 12.324], [1.77, 7.67, 21.118], [4.388, 7.361, 21.813], [1.797, 0.365, 21.166], [7.417, 0.149, 25.345], [7.133, 0.324, 16.41], [4.684, 3.772, 15.109], [9.347, 5.925, 23.705], [1.953, 3.462, 20.82], [10.361, 1.265, 17.813], [10.611, 3.885, 22.964], [6.004, 2.012, 16.698], [10.376, 5.289, 18.58], [8.834, 8.502, 19.782], [7.318, 8.284, 21.284], [4.216, 1.068, 17.872], [1.082, 8.514, 16.936], [0.869, 2.269, 22.049], [5.944, 5.725, 24.214], [7.791, 0.49, 18.244], [6.24, 2.019, 22.363], [4.099, 7.597, 19.253], [4.257, 9.316, 24.173], [7.652, 4.826, 20.799], [11.003, 5.897, 22.344], [8.283, 7.503, 22.999], [9.739, 10.054, 20.563], [3.23, 1.795, 16.188], [6.793, 4.776, 17.108], [7.329, 4.726, 25.188], [6.6, 5.781, 19.482], [1.049, 7.426, 23.469], [6.177, 9.768, 24.154], [5.421, 8.714, 20.535], [3.687, 4.898, 17.343], [8.091, 2.592, 23.255], [9.748, 7.525, 21.453], [9.18, 3.595, 18.204], [7.102, 5.762, 22.426], [2.669, 2.388, 23.09], [7.455, 2.854, 20.562], [3.421, 0.46, 22.917], [6.742, 7.796, 24.325], [3.988, 4.922, 20.364], [8.75, 1.946, 19.236], [4.632, 2.301, 21.26], [7.062, 0.181, 22.537], [5.303, 4.012, 23.191], [10.625, 8.951, 18.582], [4.19, 6.456, 24.717], [3.648, 3.864, 22.116], [4.646, 10.059, 21.628], [4.303, 8.57, 17.454], [9.225, 9.182, 23.616], [10.569, 0.717, 23.06], [10.392, 1.955, 20.275], [9.582, 2.312, 25.294], [9.596, 5.118, 20.533], [2.518, 5.551, 22.682], [5.137, 1.202, 23.741], [10.345, 2.752, 16.499], [9.55, 4.464, 15.716], [8.859, 0.841, 24.175], [4.839, 10.011, 18.973], [10.915, 9.272, 22.314], [8.983, 3.968, 24.39], [1.715, 5.669, 19.355], [2.508, 1.694, 18.81], [2.841, 7.459, 16.419], [3.14, 7.584, 23.472], [2.136, 9.515, 23.221], [1.018, 0.332, 19.313], [2.848, 3.758, 19.059], [5.37, 3.742, 16.899], [0.618, 6.504, 17.005], [8.944, 6.762, 18.384], [4.639, 2.596, 11.883], [2.464, 8.283, 10.898], [0.944, 2.011, 14.85], [5.91, 1.242, 11.769], [1.951, 5.808, 10.406], [8.008, 9.01, 15.989], [6.968, 8.328, 18.81], [0.043, 10.366, 12.31], [3.062, 2.975, 14.826], [2.253, 5.63, 16.51], [3.09, 6.638, 20.484], [8.715, 1.739, 15.515], [7.749, 6.464, 15.235], [9.171, 5.488, 13.308], [8.995, 2.447, 12.848], [6.615, 8.67, 13.83], [6.124, 10.037, 12.546], [1.23, 3.975, 17.5], [2.408, 10.228, 13.882], [7.033, 6.602, 17.84], [3.544, 6.362, 12.297], [0.794, 0.192, 14.113], [5.634, 7.23, 16.801]]}, "run_times": ["melt and quench of 2 cells with the learned potential PET-MAD, 64 runs (170 atoms): 3,146 to 6,176 s each on 4 vCPUs (AMD EPYC, Intel Xeon).", "r²SCAN relaxation, 128 runs (170 atoms): 121 to 944 s each on 16 vCPUs (AMD EPYC, Intel Xeon).", "HSE06 single point, 4 runs (170 atoms): 525 to 1,645 s each on 16 vCPUs (AMD EPYC, Intel Xeon)."]}